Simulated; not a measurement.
{"formula": "Lu4Hf3O12", "space_group": "P-1", "property": "point defect", "of": {"defect": "Hf on Lu's site", "site": ["Lu", "2i", 0.3882, 0.6986, 0.8662]}, "method": {"name": "HSE06 supercell at one k-point, with the atoms held where r²SCAN left them after a search in PBEsol, and corrected for its size", "program": "VASP 6.6.1, with our DFT code for the band gap and the permittivities, and pydefect 0.10.1 for the correction"}, "notes": ["Where Hf has a partly filled d or f shell, its levels are less sure, since its structures and spins come from semilocal functionals, and a hybrid too can misplace such a shell.", "Only the nearest neighbours are listed, so longer bonds may be left out.", "The remaining notes are on the crystal's structure and ground state.", "The gap in r²SCAN is typically 20 to 30% too narrow, by our tests.", "With spin–orbit coupling a gap in r²SCAN is usually too narrow, so it needn't be nearer the real one than the gap without."], "caution": "Some of these results are doubtful; see the notes after them.", "structure": {"cell": {"a": 6.237, "b": 6.259, "c": 6.438, "alpha": 99.86, "beta": 98.75, "gamma": 99.48}, "sites": [["Lu", "2i", 0.3063, 0.1349, 0.6112], ["Lu", "2i", 0.3882, 0.6986, 0.8662], ["Hf", "1a", 0, 0, 0], ["Hf", "2i", 0.1509, 0.6039, 0.3291], ["O", "2i", 0.0284, 0.6771, 0.8864], ["O", "2i", 0.0822, 0.9185, 0.3075], ["O", "2i", 0.1721, 0.4267, 0.5736], ["O", "2i", 0.3157, 0.0699, 0.941], ["O", "2i", 0.4142, 0.5812, 0.1787], ["O", "2i", 0.4149, 0.8116, 0.5681]], "relaxed_in": "r²SCAN", "starting_structure": "a guess, made by putting other elements into another crystal's structure, and relaxing or resizing it with learned potentials"}, "values": {"host_band_gap_eV": 6.2, "stable_charges": null, "transition_levels": [{"charges": "+1/-1", "above_valence_band_eV": 5.45, "below_conduction_band_eV": 0.75}, {"charges": "-1/-3", "above_valence_band_eV": null, "below_conduction_band_eV": null}]}, "ground_state": {"method": "r²SCAN", "program": "our DFT code", "energy_above_hull_meV_per_atom": 0, "magnetic_order": "none"}, "notes_on_the_results": {"notes": ["Charges from +1 to −3 were calculated, in a supercell of 76 atoms whose images lie 9.5 Å apart. There, at one mean-value k-point, away from Γ, VASP relaxed 22 defect structures with PBEsol, and then, with r²SCAN, the best at each charge that the defect held. A relaxation stops, often at its first step in the second functional, once it is predicted to gain under 4 meV more in the first or 8 meV in the second, and that gain is counted. One that runs out of steps may have up to 50 meV left. The size correction (after Kumagai and Oba) uses a static permittivity of 16.2 to 19.9 by axis. Of two sites it is on the one that is lowest at a charge of +1, by 0.05 eV in PBEsol. Its other charges were started only there, and on another site its levels may differ.", "VASP then ran HSE06 on six of the defect's structures and on the perfect cell, with the atoms held. Those are the states that were stable in r²SCAN or might become so, with any other spin that lay lowest in PBEsol but that neither of the two could hold, and the hybrid hasn't tested any other charge. The valence-band top is the perfect cell's highest level, moved by r²SCAN's step from its k-point to the true top, and the gap of 6.2 eV is HSE06's by our DFT code. These values leave out spin–orbit coupling, which narrows the ground state's gap by 0.15 eV.", "The study in r²SCAN has these doubts. At a charge of −3, but for the move of the conduction-band bottom to HSE06's, electrons are bound hardly more deeply than in the perfect crystal, if at all, and may lie on the host. So that charge isn't counted. Whether a charge more negative than −1 is stable isn't known, since that turns on an energy that this method can't give. The hybrid ran only on its structures, so a level beside a charge of −3 isn't settled here either.", "As the Fermi level rises through the gap, the defect's charge seems to go from +1 to −1, then −3. (+1/−1) lies 5.45 eV above the valence-band top and 0.75 eV below the conduction-band bottom. It takes more than one electron at once (negative U), and there the charge 0 lies 0.37 eV higher. (−1/−3) isn't settled, and came out 5.57 eV above the valence-band top and 0.63 eV below the conduction-band bottom. It takes more than one electron at once, but there the charge −2 lies 0.08 eV higher, so near that a negative U isn't shown.", "Counting from the valence-band top, the study from r²SCAN's energies, in the same gap, has (+1/−1) at 5.35 eV; (−1/−3) at 5.49 eV. Not all of that study's levels are settled.", "At a charge of +1, it has 7 O at 2.08 to 2.29 Å, where Lu had 7 O at 2.18 to 2.42 Å. At a charge of −1, it has 5 O at 2.05 to 2.29 Å, where Lu had 7 O at 2.18 to 2.42 Å (of which 2 O are now 2.58 to 2.91 Å away), and lies 0.5 Å off the site. At a charge of −3, it has 7 O at 2.06 to 2.28 Å, where Lu had 7 O at 2.18 to 2.42 Å.", "HSE06 often makes so wide a gap too narrow, by a few tenths of an eV or, in the widest, by over 2 eV, so levels may lie further from one edge or both than is given, and one just inside the true gap may be missed."], "on_the_method": {"known_error": "This sort of defect wasn't checked systematically, but donors' levels deeper than 0.1 eV were 0.3 eV from measured ones on average, and anion vacancies' 0.5 eV."}}, "run_times": {"this_property": ["Our DFT code, r²SCAN single point (19 atoms, 48 k-points): 23 s on 4 vCPUs (AMD EPYC).", "Our DFT code, HSE06 single point with band energies (19 atoms, 3×3×3 k-mesh, bands at 6 k-points): 2.7 min on 16 vCPUs (AMD EPYC).", "Our DFT code, r²SCAN single point with band energies (19 atoms, 100 k-points, bands at 4 k-points): 15 s on 16 vCPUs (AMD EPYC).", "Our DFT code, r²SCAN DFPT Γ-point phonons, permittivity and Born charges with their ground state (19 atoms, 48 k-points, further k-points of its own for the field's response): 81 s on 16 vCPUs (AMD EPYC).", "pydefect, finite-size charge corrections, 35 runs: 2 to 5 s each on 4 vCPUs, summing to 87 s.", "Its runs, timed or not, include those on the perfect crystal, and the semilocal search for the defect's structures."]}}